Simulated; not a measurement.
{"formula": "Sr2Pd3Ge", "space_group": "R-3m", "property": "surface energy and work function", "of": {"face": "(0 0 0 1)", "terminations": ["Ge, with Sr at 0.50 Å beneath it as cut", "Sr, with 3 Pd at 1.62 Å beneath it as cut"]}, "method": {"name": "r²SCAN on a slab", "program": "dft", "known_error": "In our r²SCAN tests, work functions were 0.2 eV too low on average and up to 0.7 (37 faces of 16 crystals), and five elements' mean surface energies within 21% of measurement; compounds' are untested."}, "notes": ["The surface stress is rough: in our test on one face of a metal, it went from 0.8 to 1.9 N/m with the mesh and the thickness.", "The cut breaks 20.8 Sr–Pd (3.11 Å), 10.4 Pd–Ge (2.70 Å), 10.4 Sr–Ge (3.37 Å) and 10.4 Sr–Sr (3.48 Å) bonds per nm², for the two new faces together.", "The slab's two sides differ, so its energy and stress are their means, and any pair of numbers is in the order of the terminations.", "The slab is bare and stoichiometric. A learned potential (PET-OMat) chose its cut and starting positions, from which r²SCAN relaxed it, with its middle held. A reconstruction may have been missed, and no other thickness was tried."], "values": {"mean_surface_energy_J_per_m2": 0.71, "work_function_eV": [2.6, 2.03], "mean_tensile_surface_stress_averaged_over_directions_N_per_m": 2.6, "outer_atoms_move_out_from_slab_middle_A": [{"Ge": -0.34}, {"Sr": 0.03}]}, "structure": {"cell": {"a": 5.766, "c": 12.725}, "sites": [["Sr", "6c", 0, 0, 0.3727], ["Pd", "9d", 0.5, 0, 0.5], ["Ge", "3a", 0, 0, 0]], "relaxed_in": "r²SCAN", "starting_structure": "a calculated one from the Alexandria database", "slab": {"atoms": 24, "thickness_A": 17.0, "surface_cell": {"a": 5.77, "b": 5.77, "gamma": 120.0}}}, "ground_state": {"method": "r²SCAN", "program": "dft", "energy_above_hull_meV_per_atom": 38, "magnetic_order": "none"}, "notes_on_the_results": {"notes": ["Another cut of this face gives 0.65 J/m²."]}, "run_times": {"this_property": ["The learned potential PET-OMat, first guess at the structure, which DFT may not use (6 atoms): 9 s on 4 vCPUs (AMD EPYC).", "The learned potential PET-OMat, screening and relaxations of candidate slabs, 4 runs (at most 112 atoms): from 39 s (1 face) to 4.7 min (12 faces) on 16 vCPUs (AMD EPYC), summing to 7.5 min.", "r²SCAN relaxation in a fixed cell, 6 runs (cell with vacuum): from 30 s (24 atoms, 49 k-points, 5 steps) to 2.0 min (48 atoms, 28 k-points, 5 steps) on 16 vCPUs (Intel Xeon), summing to 7.0 min.", "r²SCAN single point, 9 runs: from 23 s (12 atoms, 840 k-points) to 3.5 min (48 atoms, 60 k-points, cell with vacuum) on 16 vCPUs, summing to 15 min.", "r²SCAN single point, 3 runs (6 atoms): from 60 s (1,600 k-points) to 1.9 min (1,870 k-points) on 4 vCPUs (Intel Xeon), summing to 3.9 min.", "Together these used 8.1 vCPU-hours.", "These runs were for 6 cuts of its faces together."]}}